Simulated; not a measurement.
{"formula": "KGaH2", "space_group": "Cmcm", "property": "elastic stiffness", "method": {"name": "r²SCAN, from the stresses under strains of about 1% with the atoms relaxed, at 0 K", "program": "dft", "known_error": "In our tests of r²SCAN on semiconductors and insulators without moments, the bulk modulus was typically 6% from the measured one (167 crystals), and the shear modulus 4%, mostly too high (57)."}, "notes": ["The constants are the independent ones, in Voigt's notation, with x along a and y in the plane of a and b.", "The first three moduli are a polycrystal's, as Hill's means of Reuss's and Voigt's bounds, and they give the sound speeds and the Debye temperature. The hydrostatic bulk modulus is a single crystal's, in the limit of zero pressure. The minimum conductivity is Cahill's estimate of what vibrations alone would carry in the same solid fully disordered, at high temperature, and isn't the crystal's.", "An elastically stable crystal can still have unstable vibrations.", "The remaining notes are on the crystal's structure and ground state.", "The gap in r²SCAN is typically 20 to 30% too narrow, by our tests."], "caution": "Some of these results are doubtful; see the notes after them.", "values": {"bulk_modulus_GPa": 21.5, "shear_modulus_GPa": 13.0, "young_modulus_GPa": 32.5, "poisson_ratio": 0.25, "elastically_stable": true, "elastic_constants_GPa": {"C11": 37.6, "C12": 6.9, "C13": 13.1, "C22": 34.7, "C23": 9.6, "C33": 74.6, "C44": 10.9, "C55": 23.4, "C66": 4.4}, "density_g_per_cm3": 2.56, "hydrostatic_bulk_modulus_GPa": 20.0, "bulk_modulus_bounds_GPa": [20.0, 22.9], "shear_modulus_bounds_GPa": [10.5, 15.6], "universal_anisotropy_index": 2.6, "bulk_over_shear_modulus": 1.65, "young_moduli_along_x_y_z_GPa": [34.5, 32.7, 68.5], "linear_compressibilities_along_x_y_z_per_TPa": [20.0, 22.9, 6.95], "longitudinal_sound_speed_km_per_s": 3.9, "transverse_sound_speed_km_per_s": 2.26, "mean_sound_speed_km_per_s": 2.5, "debye_temperature_K": 285, "minimum_lattice_thermal_conductivity_W_per_m_K": 0.68}, "structure": {"cell": {"a": 5.39, "b": 11.803, "c": 4.522}, "sites": [["K", "4c", 0, 0.1478, 0.25], ["Ga", "4c", 0, 0.4511, 0.25], ["H", "8g", 0.2291, 0.3599, 0.25]], "relaxed_in": "r²SCAN", "starting_structure": "a calculated one from the Materials Cloud three-dimensional crystals database, as copied in the data set Massive Atomic Diversity"}, "ground_state": {"method": "r²SCAN", "program": "dft", "energy_above_hull_meV_per_atom": 0, "magnetic_order": "none"}, "notes_on_the_results": {"notes": ["The crystal is so anisotropic that its polycrystal's shear modulus, and what follows from that, is only a rough guide."]}, "run_times": {"this_property": ["r²SCAN relaxation in a fixed cell for the elastic constants, 6 runs (8 atoms, 128 k-points): from 6 s to 9 s (both of those: 4 steps) on 16 vCPUs (AMD EPYC), summing to 43 s.", "r²SCAN relaxation in a fixed cell for the elastic constants (8 atoms, 128 k-points, 3 steps): 9 s on 4 vCPUs (AMD EPYC).", "Together these used 12 vCPU-minutes."]}}